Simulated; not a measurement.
{"formula": "Ni2RhZn", "space_group": "I4/mmm", "property": "electric field gradients and quadrupole couplings", "method": {"name": "r²SCAN", "program": "our DFT code", "known_error": "In our tests on 74 crystals, none a known magnet or with a U, 83 quadrupole couplings lay typically 10% from the measured ones, but small ones can be far off, and in four salts with nearly degenerate d orbitals Fe's Mössbauer splittings were mostly 1.6 to 3 times too large."}, "notes": ["The gradients are for atoms at rest. Vzz is the tensor's principal value of largest size. A coupling is the size of eQVzz/h, for the isotope's tabulated quadrupole moment Q (Stone, IAEA, INDC(NDS)-0833, 2021).", "The gradient at Ni is less sure than the known error says. In our repeats of gradients over 0.3 × 10²¹ V/m² that passed our other checks, our DFT code's and VASP's sizes differed by over a quarter at 17 of 48 sites of Ni and 12 of 44 of Ir, against 4% of all others.", "The gradients are those of the magnetic state, whose order, uneven filling of the orbitals or slight distortion can give a site a gradient or an asymmetry that the structure's symmetry forbids. Where it makes a site's atoms differ, the largest is given. An NQR line leaves out the hyperfine field of that order, which would split it.", "The remaining notes are on the crystal's structure and ground state.", "r²SCAN can give a metal moments that are too large, or that the real one lacks, and can choose the wrong order."], "caution": "Some of these results are doubtful; see the notes after them.", "values": {"sites": {"Ni": {"Vzz_1e21_V_per_m2": -1.24, "asymmetry": 0.0, "isotope": "61Ni", "quadrupole_coupling_size_MHz": 4.86, "highest_NQR_line_MHz": 2.43}, "Rh": {"Vzz_1e21_V_per_m2": -2.23, "asymmetry": 0.0}, "Zn": {"Vzz_1e21_V_per_m2": 2.91, "asymmetry": 0.0, "Vzz_axis": "along c", "isotope": "67Zn", "quadrupole_coupling_size_MHz": 8.59, "highest_NQR_line_MHz": 2.58}}}, "structure": {"cell": {"a": 3.629, "c": 7.282}, "sites": [["Ni", "4d", 0, 0.5, 0.25], ["Rh", "2a", 0, 0, 0], ["Zn", "2b", 0, 0, 0.5]], "relaxed_in": "r²SCAN", "starting_structure": "a calculated one from the Alexandria database"}, "ground_state": {"method": "r²SCAN", "program": "our DFT code", "energy_above_hull_meV_per_atom": 85, "magnetic_order": "ferromagnetic"}, "notes_on_the_results": {"notes": ["At Ni and Rh, a coarser mesh of k-points may change the gradient by up to a quarter, or by 0.04 × 10²¹ V/m² where it is small."]}, "run_times": {"this_property": ["Our DFT code, r²SCAN single point with electric field gradients, 2 runs (4 atoms, spin-polarised): 47 s (8,192 k-points) and 1.7 min (21,296 k-points) on 16 vCPUs (Intel Xeon)."]}}